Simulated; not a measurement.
{"material": "amorphous Si₇₀Sr₂₁Al₉ oxynitride with 51% N", "family": "silicate glasses and oxynitrides", "design": {"base": "Si", "second": "Al", "second_percent": 9, "third": "Sr", "third_percent": 21, "fourth": null, "fourth_percent": 0, "nitrogen": 51}, "nominal_atomic_percent": {"Al": 3.77, "N": 29.67, "O": 28.5, "Si": 29.28, "Sr": 8.79}, "method": "One cell of this glass, which learned potentials quenched from the melt and DFT then relaxed. One cell's values scatter about the glass's. Springs kept the hot anions from pairing. So fast a quench leaves more disorder than a real glass has, and the composition may really crystallise or unmix. VASP then calculated the cells in r²SCAN+rVV10 at one k-point, without spin. A cell counts as relaxed if no force is over 0.15 eV/Å. A learned potential proposes how the ions follow a strain or a field, and directions in which it slides are pinned. That can leave one cell's modulus a fifth too high. The moduli are Voigt's averages, an upper bound. Neighbours are counted within 1.32 times the cation's usual distance to its three nearest anions, and their means are over the cations. The mean bond length averages each kind of bond's median. The formation energy is from the elements' crystals and molecules, whose runs had their own cutoff and k-meshes, with no correction. The electrons' responses are plain r²SCAN's. The spectrum is of independent electrons on a finer mesh, with the empty bands raised by HSE06's shift. Tauc's line is fitted where α is 30,000 to 200,000 per cm, and no gap is given where it ends well below the cells' lowest transitions. The index is at 633 nm, from ε∞ in a finite field, with that spectrum's dispersion.", "check_against_measurements": {"summary": "Against measurements on dense films and bulk glasses of oxides and oxynitrides, this method's mean error, and its root-mean-square error in a change, were: density 1% low and 5% (45 cases); Young's modulus 18% low and 21% (29 cases); index 1% high and 3% (34 cases); dielectric constant κ 3% low and 37% (76 cases); Tauc gap 13% low and 23% (31 cases, and 1 with no value). Over amorphous materials of all sorts, they were 1% high and 2% for 50 bond lengths, and 1% high and 13% for 53 coordination numbers. No formation energy or thermal conductivity was compared.", "properties": {"density": {"bar": "met", "least_change_taken_as_resolved": "12%"}, "Young's modulus": {"bar": "missed, with an error in a change of 21% (23% among films), against a bar of 11% and 64% for predicting no change", "least_change_taken_as_resolved": "26%"}, "refractive index": {"bar": "missed, with an error in a change of 4.1% among films, against a bar of 3.5% and 19% for predicting no change", "least_change_taken_as_resolved": "7%"}, "dielectric constant κ": {"bar": "missed, with an error in a change of 37% (45% among films), against a bar of 15% and 90% for predicting no change", "least_change_taken_as_resolved": "45%"}, "Tauc gap": {"bar": "missed, with an error in a change of 23%, against a bar of 9% and 39% for predicting no change", "least_change_taken_as_resolved": "26%"}, "mean bond length": {"bar": "missed, with an error in a change of 2.7% among films, against a bar of 2% and 22% for predicting no change", "least_change_taken_as_resolved": "4%"}, "mean coordination number": {"bar": "missed, with an error in a change of 13% (15% among films), against a bar of 10% and 69% for predicting no change", "least_change_taken_as_resolved": "17%"}}}, "atoms_in_the_cell": {"Al": 4, "N": 30, "O": 28, "Si": 29, "Sr": 9}, "density_g_per_cm3": 3.269, "youngs_modulus_gpa": 116.682, "mean_coordination": 4.595, "mean_bond_length_angstrom": 2.024, "formation_energy_ev_per_atom": -2.066, "bulk_modulus_gpa": 73.332, "shear_modulus_gpa": 47.247, "failures": [], "structure_from_the_learned_potential": {"cubic_cell_side_angstrom": 10.974, "positions_angstrom": {"Al": [[0.097, 5.661, 0.048], [8.697, 3.356, 10.184], [5.821, 1.499, 3.039], [10.567, 1.983, 4.275]], "N": [[10.425, 3.859, 0.103], [6.859, 8.994, 5.894], [0.438, 2.013, 5.926], [2.616, 2.062, 1.988], [6.32, 3.033, 3.888], [5.63, 1.362, 1.307], [2.208, 10.264, 2.324], [8.459, 3.858, 2.198], [10.313, 8.56, 2.584], [4.673, 6.831, 10.349], [2.686, 8.492, 10.676], [5.414, 8.757, 8.398], [8.807, 2.111, 4.538], [10.623, 5.814, 1.876], [5.349, 1.054, 9.791], [6.086, 6.017, 7.802], [9.906, 9.193, 5.638], [0.163, 3.292, 3.02], [7.469, 6.996, 9.608], [8.101, 9.905, 3.595], [1.152, 7.526, 6.477], [5.595, 10.964, 4.097], [4.28, 7.384, 6.174], [7.852, 0.221, 6.21], [6.399, 6.291, 4.846], [2.731, 0.626, 4.862], [4.846, 4.401, 5.953], [8.929, 7.09, 4.053], [2.485, 3.364, 4.474], [5.386, 9.554, 0.457]], "O": [[4.419, 3.492, 0.125], [3.23, 0.35, 0.085], [8.897, 9.371, 8.111], [10.099, 6.953, 10.288], [4.875, 1.752, 5.855], [0.211, 4.117, 7.659], [2.445, 5.385, 6.267], [1.787, 5.9, 10.502], [1.848, 2.976, 10.617], [8.861, 9.191, 10.84], [8.542, 6.253, 6.776], [0.22, 0.498, 3.611], [1.412, 9.321, 4.68], [9.451, 1.723, 10.384], [0.664, 0.862, 0.449], [9.295, 2.143, 7.436], [0.536, 1.889, 8.858], [2.52, 4.472, 1.865], [4.391, 10.119, 6.373], [7.087, 2.886, 6.504], [6.964, 3.305, 10.667], [8.235, 7.032, 1.303], [8.47, 4.562, 8.901], [8.554, 4.628, 4.823], [1.085, 10.04, 7.375], [4.241, 7.524, 1.909], [2.82, 2.806, 6.806], [2.867, 6.7, 8.373]], "Si": [[7.771, 5.847, 8.236], [2.92, 6.99, 9.973], [8.321, 1.849, 6.17], [4.372, 0.331, 5.249], [2.938, 3.253, 0.799], [9.379, 8.833, 4.018], [10.097, 4.128, 1.896], [1.86, 3.331, 2.913], [7.09, 10.427, 4.838], [5.686, 2.331, 10.833], [2.13, 0.563, 1.279], [5.337, 8.769, 6.723], [5.436, 6.033, 6.175], [2.054, 2.022, 5.554], [8.51, 9.599, 6.604], [9.565, 7.034, 2.421], [1.637, 10.676, 3.824], [4.293, 8.279, 0.458], [8.037, 3.439, 3.762], [7.999, 6.146, 5.143], [5.812, 3.049, 5.533], [0.64, 9.086, 6.138], [0.148, 2.215, 10.48], [5.791, 7.237, 9.053], [4.897, 0.158, 0.277], [10.866, 2.553, 7.472], [8.635, 7.597, 10.727], [2.678, 6.973, 6.754], [3.242, 4.083, 5.772]], "Sr": [[2.38, 4.199, 8.698], [6.097, 8.262, 3.203], [10.95, 9.189, 9.351], [10.879, 5.476, 5.746], [3.321, 10.491, 8.665], [1.783, 7.812, 2.327], [9.553, 10.809, 1.651], [6.303, 5.267, 1.073], [7.189, 10.339, 9.434]]}}, "structure_relaxed_by_dft": {"cubic_cell_side_angstrom": 10.942, "positions_angstrom": {"Al": [[0.087, 5.665, 0.004], [8.666, 3.379, 10.177], [5.851, 1.48, 3.002], [10.54, 1.973, 4.268]], "N": [[10.404, 3.848, 0.097], [6.849, 8.952, 5.859], [0.44, 1.985, 5.936], [2.591, 2.058, 1.983], [6.316, 3.02, 3.862], [5.635, 1.368, 1.268], [2.226, 10.22, 2.315], [8.44, 3.824, 2.168], [10.288, 8.571, 2.531], [4.612, 6.808, 10.266], [2.654, 8.481, 10.736], [5.38, 8.737, 8.342], [8.786, 2.105, 4.542], [10.596, 5.807, 1.848], [5.321, 1.066, 9.725], [6.066, 6.006, 7.755], [9.888, 9.164, 5.595], [0.161, 3.298, 3.028], [7.436, 7.004, 9.554], [8.093, 9.928, 3.579], [1.129, 7.346, 6.171], [5.588, 10.92, 4.061], [4.264, 7.339, 6.118], [7.832, 0.206, 6.223], [6.392, 6.234, 4.799], [2.727, 0.628, 4.826], [4.851, 4.363, 5.928], [8.877, 7.11, 3.998], [2.459, 3.369, 4.492], [5.375, 9.526, 0.409]], "O": [[4.369, 3.492, 0.088], [3.217, 0.359, 0.068], [8.915, 9.328, 8.083], [10.072, 6.997, 10.253], [4.88, 1.727, 5.832], [0.325, 3.98, 7.824], [2.496, 5.295, 6.427], [1.778, 5.868, 10.423], [1.817, 2.948, 10.552], [8.768, 9.214, 10.812], [8.526, 6.25, 6.741], [0.226, 0.509, 3.584], [1.418, 9.299, 4.648], [9.394, 1.725, 10.369], [0.639, 0.842, 0.477], [9.287, 2.135, 7.435], [0.519, 1.648, 8.865], [2.511, 4.471, 1.861], [4.371, 10.072, 6.322], [7.079, 2.873, 6.499], [6.92, 3.351, 10.618], [8.196, 7.027, 1.278], [8.479, 4.581, 8.875], [8.569, 4.63, 4.781], [1.123, 9.788, 7.37], [4.318, 7.448, 1.894], [2.836, 2.741, 6.821], [2.72, 6.923, 8.325]], "Si": [[7.75, 5.849, 8.205], [2.86, 7.028, 9.938], [8.31, 1.829, 6.171], [4.361, 0.319, 5.207], [2.896, 3.237, 0.788], [9.365, 8.837, 3.97], [10.076, 4.126, 1.883], [1.854, 3.33, 2.917], [7.07, 10.402, 4.829], [5.665, 2.343, 10.763], [2.124, 0.547, 1.275], [5.317, 8.723, 6.671], [5.424, 5.996, 6.124], [2.055, 1.996, 5.556], [8.51, 9.551, 6.576], [9.546, 7.035, 2.382], [1.634, 10.646, 3.797], [4.281, 8.251, 0.46], [8.028, 3.43, 3.741], [7.998, 6.142, 5.1], [5.816, 3.025, 5.508], [0.629, 8.944, 6.068], [0.143, 2.184, 10.452], [5.755, 7.224, 9.007], [4.885, 0.164, 0.243], [10.885, 2.444, 7.523], [8.591, 7.611, 10.674], [2.645, 6.947, 6.681], [3.252, 4.032, 5.797]], "Sr": [[2.584, 4.21, 8.728], [6.183, 8.202, 3.167], [10.9, 9.408, 9.444], [10.836, 5.257, 5.857], [3.305, 10.394, 8.627], [1.818, 7.768, 2.411], [9.426, 10.855, 1.638], [6.152, 5.288, 1.107], [7.163, 10.352, 9.324]]}}, "run_times": ["melt and quench on the learned potential PET-MAD-S 1.6 (with VASP's single points, to correct its pressure), 6 runs (98 to 103 atoms): 5,888 to 8,820 s each on 4 vCPUs (AMD EPYC).", "r²SCAN+rVV10 relaxation in VASP, 6 runs (98 to 103 atoms): 323 to 2,345 s each on 16 vCPUs (AMD EPYC, Intel Xeon).", "r²SCAN response to a field in VASP, 4 runs (98 to 103 atoms): 818 to 1,138 s each on 16 vCPUs (AMD EPYC, Intel Xeon).", "r²SCAN+rVV10 force constants in VASP, 4 runs (98 to 103 atoms): 379 to 548 s each on 16 vCPUs (AMD EPYC).", "r²SCAN+rVV10 elastic constants in VASP, 6 runs (98 to 103 atoms): 486 to 1,141 s each on 16 vCPUs (AMD EPYC, Intel Xeon).", "HSE06 levels in VASP, 4 runs (98 to 103 atoms): 140 to 208 s each on 16 vCPUs (AMD EPYC, Intel Xeon).", "r²SCAN optical spectrum in VASP, 4 runs (98 to 103 atoms): 538 to 846 s each on 16 vCPUs (AMD EPYC, Intel Xeon)."]}